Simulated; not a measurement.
{"formula": "RbRhF4", "space_group": "I4/mcm", "property": "orbital make-up of the electronic states", "method": {"name": "r²SCAN, with Löwdin's projections of the states", "program": "our DFT code", "known_error": "In our tests on 61 crystals, our DFT code and VASP agreed within 0.05 eV on a centre and 1 point on a share nine times in ten, but another choice of orbitals often changes a share by 10 to 60% of itself, and typically moves a centre by 0.1 eV, or by 0.3 for an early metal's d and 0.7 for a metal's p."}, "notes": ["Our DFT code projects the states on free atoms' orbitals, made orthogonal by Löwdin's method, and our own script averages over energy, so counts and shares are approximate.", "A shell's centre is the mean energy of the middle 80% of its filled states, over all its element's atoms, and its marks are the means around their 10% and 90% points. Its count includes its share of the bonds, so a formally empty shell has one too.", "What a shell has below the lowest energy that is counted, as in the 2s bands of N, O and F, is left out, so its count can be short.", "Energies are from the valence-band top, and states are counted down to −12 eV, or −17 for Rb 4p. A shell may have gaps between its marks, so its centre is a mean and needn't be a level. Weight in a distant band can pull a mark far out, and the centre too.", "The shares of the highest filled and the lowest empty state are means over any states that are degenerate with them. Those within 0.3 eV can differ, since a flatter band nearby can outweigh that state.", "The rest of the states lies in shells that aren't named, such as most elements' outer s, or in no orbital, as between the atoms. Most metals' empty p shells aren't projected on, so their neighbours' counts and shares take in part of that weight.", "These states are calculated without spin–orbit coupling, which would split Rb 4p."], "caution": "The crystal's structure or ground state is in some doubt; see the notes after the results.", "structure": {"cell": {"a": 5.333, "c": 13.088}, "sites": [["Rb", "4b", 0, 0.5, 0.25], ["Rh", "4c", 0, 0, 0], ["F", "8f", 0, 0, 0.1502], ["F", "8h", 0.1667, 0.6667, 0]], "relaxed_in": "r²SCAN", "starting_structure": "a calculated one, made by putting other elements into a structure from the Materials Project or the Crystallography Open Database and relaxing it with the learned potential PET-OMat"}, "values": {"filled_shells": {"Rb 4p": {"electrons_per_atom": 6.0, "centre_eV": -9.43, "lower_mark_eV": -9.7, "upper_mark_eV": -9.1}, "Rh 4d": {"electrons_per_atom": 7.0, "centre_eV": -2.16, "lower_mark_eV": -6.5, "upper_mark_eV": -0.2}, "F 2p": {"electrons_per_atom": 5.6, "centre_eV": -4.43, "lower_mark_eV": -6.7, "upper_mark_eV": -2.5}}, "shares_within_0.3_eV_of_the_valence_band_top_percent": {"Rh 4d": 70, "F 2p": 28, "the rest": 2}, "shares_within_0.3_eV_of_the_conduction_band_bottom_percent": {"Rh 4d": 75, "F 2p": 18, "the rest": 7}, "shares_of_the_highest_filled_state_percent": {"Rh 4d": 70, "F 2p": 29, "the rest": 2}, "shares_of_the_lowest_empty_state_percent": {"Rh 4d": 76, "F 2p": 18, "the rest": 6}}, "ground_state": {"method": "r²SCAN", "program": "our DFT code", "energy_above_hull_meV_per_atom": 14, "magnetic_order": "none"}, "notes_on_the_results": {"notes": ["The highest energy at which Rb 4p holds most of the states is −9.05 eV, and the next band begins 1.05 eV above that.", "The remaining notes are on the crystal's structure and ground state.", "Another structure of this formula, one from Alexandria in space group C2/c, lies 13 meV per atom below the crystal.", "In our tests on compounds of Rh, Ir, Pd, Pt or Au with oxygen or a halogen, so narrow a gap in r²SCAN was typically 45 to 65% narrower than HSE06's, which may itself be too wide."]}, "run_times": {"this_property": ["Our DFT code, r²SCAN single point with density of states (12 atoms, 5×5×5 k-mesh, 11×11×11 k-mesh for the density of states): 20 s on 16 vCPUs (Intel Xeon)."]}}